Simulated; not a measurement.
{"formula": "Rb3KLi2Bi2", "space_group": "P3m1", "property": "refractive index and optical absorption", "method": {"name": "r²SCAN+rVV10 by independent particles, moved to HSE06's gap, without excitons, local fields, phonons or spin–orbit coupling", "program": "dft", "known_error": "In our test on PbTe, whose gap spin–orbit coupling nearly closes, this method falsely made it a solar cell of 28% efficiency."}, "notes": ["If p, d or f levels of Bi form a band edge, spin–orbit coupling mixes them, which can brighten a weak or forbidden transition, though not one that parity forbids, and can shrink the spread between polarisations.", "The onsets share the error of HSE06's gap. In our tests on 56 compounds of Tl, Pb or Bi, HSE06 without spin–orbit coupling missed the measured gap by 0.5 eV on average, and was usually too wide.", "The remaining notes are on the crystal's structure and ground state.", "Without spin–orbit coupling, the gap in r²SCAN+rVV10 of a compound of Pb, Bi or Po can be far wider than the real one, as it is in PbTe and Bi₂Te₃.", "With spin–orbit coupling a gap in r²SCAN+rVV10 is usually too narrow, so it needn't be nearer the real one than the gap without."], "caution": "Some of these results are doubtful; see the notes after them.", "structure": {"cell": {"a": 5.44, "c": 11.932}, "sites": [["Rb", "1a", 0, 0, 0], ["Rb", "1a", 0, 0, 0.3288], ["Rb", "1b", "1/3", "2/3", 0.5049], ["K", "1b", "1/3", "2/3", 0.8268], ["Li", "1c", "2/3", "1/3", 0.1635], ["Li", "1c", "2/3", "1/3", 0.6756], ["Bi", "1a", 0, 0, 0.6726], ["Bi", "1b", "1/3", "2/3", 0.1639]], "relaxed_in": "r²SCAN+rVV10", "starting_structure": "a calculated one from the Open Quantum Materials Database"}, "values": {"refractive_index_at_long_wavelengths": 2.74, "electronic_permittivity": 7.52, "refractive_index_at_589_nm": 3.15, "refractive_index_at_589_nm_by_polarisation": {"across c": 3.04, "along c": 3.4}, "birefringence_at_long_wavelengths": 0.177, "birefringence_at_589_nm": 0.363, "abbe_number": null, "onset_of_direct_absorption_at_1_per_μm_eV": 0.77, "onset_above_band_gap_eV": 0.21, "onset_of_direct_absorption_at_10_per_μm_eV": 1.9, "direct_absorption_at_589_nm_per_μm": 25, "efficiency_of_an_ideal_solar_cell_0.5_μm_thick_by_direct_absorption_percent": 14.9}, "ground_state": {"method": "r²SCAN+rVV10", "program": "dft", "energy_above_hull_meV_per_atom": 46, "magnetic_order": "none"}, "notes_on_the_results": {"notes": ["Spin–orbit coupling takes much of HSE06's gap, so this spectrum, which lacks it, may be far from the real one.", "Every transition is moved up by 0.11 eV, which makes the least direct gap 0.56 eV, as in HSE06. That is also its band gap.", "The transition across r²SCAN+rVV10's least direct gap, at Γ, is weak: its Kane energy 2|p|²/m is 0.04 eV, as a mean over polarisations (0.06 across c and 0.00 along c). That is summed over the 2 transitions within about 0.03 eV of the lowest. The first transition at that point whose mean Kane energy is 1 eV or more lies 0.17 eV higher.", "Some polarisation reaches 1 per μm at 0.75 eV, and at 1.29 eV all of them do, a spread of 0.54 eV. By axis, it is first reached at 0.75 eV across c and 1.29 eV along c.", "Up to 8 eV, the mean ε₂, smoothed by 0.1 eV, has peaks of 8.3 at 2.4 eV, 11 at 3.4 eV and 1.7 at 7.1 eV.", "Light of 589 nm lies above the direct gap, so the index there is the real part of a complex one, which we haven't tested and which can change fast with the wavelength. The mean index doesn't rise from 656 nm to 486, where it is 3.54 and 2.32, so it has no Abbe number.", "Sunlight (AM1.5G) offers 64.4 mA/cm² above the band gap of 0.56 eV, of which a film 500 nm thick on a mirror, with no reflection at its front, absorbs 55.7. With only the radiative loss of a perfect absorber with that gap, a film's efficiency would be 14.9%.", "Spin–orbit coupling, which is left out, leaves little or no band gap, and may move the onsets too. A solar cell's efficiency could be far from this one."]}, "run_times": {"this_property": ["HSE06 single point with band energies (8 atoms, 75 k-points, bands at 5 k-points): 29 s on 16 vCPUs (AMD EPYC).", "r²SCAN+rVV10 single point with independent-particle optics (8 atoms, 144 k-points, 88 bands, k·p interpolation between the k-points): 1.8 min on 4 vCPUs (Intel Xeon).", "r²SCAN+rVV10 single point with independent-particle optics (8 atoms, 144 k-points, 1 k-point for the optics, 12 empty bands): 75 s on 4 vCPUs (Intel Xeon).", "Together these used 20 vCPU-minutes."]}}